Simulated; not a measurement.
{"formula": "SrMoF7", "space_group": "P2_1", "property": "band gap and magnetic moments under pressure", "method": {"name": "r²SCAN+U (U = 2.7 eV on Mo), from cells of slightly less and more volume with the shape and atoms relaxed, at 0 K", "program": "dft", "known_error": "In our tests of r²SCAN on nine mostly stiff crystals without moments, the gap's dE/d ln V was on average 1.0 eV from the measured one and its dE/dP 7 meV per GPa, though a soft crystal's error per GPa can be many times that, and those tests say nothing of a magnet's slopes."}, "notes": ["The remaining notes are on the crystal's structure and ground state.", "The gap in r²SCAN+U may be too narrow, but a U on Mo or W can also open a gap in a crystal that is really a metal.", "r²SCAN+U can choose the wrong magnetic order, or give one to a crystal that really has none.", "A U can give moments to a compound with one d electron that really has none, as it does the metal SrVO₃, and VO₂, whose ions really pair.", "With a U, an order of the d orbitals can distort a crystal far more than it really does."], "caution": "Some of these results are doubtful; see the notes after them.", "structure": {"cell": {"a": 4.887, "b": 7.178, "c": 6.654, "beta": 95}, "sites": [["Sr", "2a", 0.0334, 0, 0.3129], ["Mo", "2a", 0.4624, 0.9955, 0.7795], ["F", "2a", 0.1708, 0.9812, 0.9515], ["F", "2a", 0.1949, 0.8224, 0.6368], ["F", "2a", 0.2004, 0.1807, 0.6486], ["F", "2a", 0.302, 0.2836, 0.198], ["F", "2a", 0.309, 0.7107, 0.2279], ["F", "2a", 0.364, 0.5101, 0.9441], ["F", "2a", 0.4324, 0.4987, 0.4982]], "relaxed_in": "r²SCAN+U (U = 2.7 eV on Mo)", "starting_structure": "a guess, made by putting other elements into another crystal's structure, and relaxing or resizing it with learned potentials"}, "values": {"gap_slope_with_pressure_meV_per_GPa": 2.7, "gap_slope_with_log_volume_eV": -0.16, "least_direct_gap_slope_with_log_volume_eV": -0.04, "log_moment_slope_with_log_volume": 0.05, "hydrostatic_bulk_modulus_GPa": 58.6}, "ground_state": {"method": "r²SCAN+U", "program": "dft", "energy_above_hull_meV_per_atom": 0, "band_gap_eV": 1.68, "magnetic_order": "ferromagnetic", "kind_of_order_is_decided_in_this_method": false}, "notes_on_the_results": {"notes": ["With 2% less and more volume (steps of 0.02 in ln V), and the shape and atoms relaxed, in the same magnetic order, the pressure changes by +1.24 and −1.10 GPa, which is a bulk modulus of 58.6 GPa. Each 1% of volume changes a by 0.44%, b by 0.24% and c by 0.34%, and the angles too.", "The r²SCAN+U gap changes by +4 meV when squeezed and by −3 meV when stretched, so dE/d ln V is −0.16 eV and dE/dP is 2.7 meV per GPa.", "The least direct gap changes by +1 meV when squeezed and by −1 meV when stretched, so its dE/d ln V is −0.04 eV and its dE/dP is 0.7 meV per GPa.", "The integral of the spin density's size, which is 0.12 μB per atom, changes by −0.09% when squeezed and by +0.09% when stretched, so d ln m/d ln V is 0.05. The net moment doesn't change.", "A slope of under 1 eV in the volume is within the method's error, so even its sign is unsure.", "The remaining notes are on the crystal's structure and ground state.", "The crystal's relaxation began in space group P2_1/m with 18 atoms in the primitive cell, and didn't keep that symmetry.", "The magnetic order is undecided, since the lowest states are too close to rank with confidence."]}, "run_times": {"this_property": ["r²SCAN+U relaxation in a fixed cell, 9 runs (18 atoms, 168 k-points, spin-polarised): from 37 s (1 step) to 2.0 min (8 steps) on 16 vCPUs (AMD EPYC), summing to 12 min.", "r²SCAN+U single point with band energies, 3 runs (18 atoms, 168 k-points, spin-polarised): from 33 s to 40 s (both of those: bands at 53 k-points) on 16 vCPUs (AMD EPYC), summing to 1.8 min.", "Together these used 3.7 vCPU-hours."]}}